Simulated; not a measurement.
{"formula": "BaSnF6", "space_group": "R-3m", "property": "spin–orbit splittings at the band edges", "method": {"name": "r²SCAN with spin–orbit coupling", "program": "dft", "known_error": "In our tests on 11 semiconductors with no atom heavier than tellurium, r²SCAN's split-off energies were typically 5% under the measured ones (in Carrier and Wei, arXiv:cond-mat/0403409), while its gaps are usually too narrow, and its spin splittings have had only one test against measurement (Sakano et al., arXiv:1205.3005)."}, "notes": ["The bands, and so the gap, were made self-consistent with spin–orbit coupling, with no atom moved.", "The crystal has an inversion, which with time reversal keeps every level twofold, so no band's spins are split.", "The remaining notes are on the crystal's structure and ground state.", "The gap of a halide in r²SCAN is typically 25 to 35% too narrow, by our tests."], "caution": "The crystal's structure or ground state is in some doubt; see the notes after the results.", "values": {"r²SCAN_gap_without_the_coupling_eV": 6.11, "r²SCAN_gap_with_the_coupling_eV": 6.12, "valence_top_at": "Γ", "conduction_bottom_at": "Γ", "valence_spin_splitting_meV": 0, "valence_spin_splitting_coefficient_α_eV_Å": 0, "conduction_spin_splitting_meV": 0, "conduction_spin_splitting_coefficient_α_eV_Å": 0}, "structure": {"cell": {"a": 7.518, "c": 7.418}, "sites": [["Ba", "3a", 0, 0, 0], ["Sn", "3b", 0, 0, 0.5], ["F", "18h", 0.119, 0.881, 0.6644]], "relaxed_in": "r²SCAN", "starting_structure": "a calculated one from the Alexandria database"}, "ground_state": {"method": "r²SCAN", "program": "dft", "energy_above_hull_meV_per_atom": 6, "magnetic_order": "none"}, "notes_on_the_results": {"notes": ["Without the coupling, neither edge is a threefold level that lies clear of the other bands, so no split-off energy is given.", "The remaining notes are on the crystal's structure and ground state.", "The crystal lies 6 meV per atom above another structure of this formula, one from the Materials Project in space group R-3."]}, "run_times": {"this_property": ["r²SCAN+SOC single point with band energies (8 atoms, 108 k-points, with a search for the band edges over many further k-points): 6 s on 16 vCPUs (AMD EPYC)."]}}